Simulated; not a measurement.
{"step": "H in the O vacancy + H on a nearby anion → the vacancy + H₂, in a cell of charge +2", "site": "a vacancy of O", "place": "0.6 Å into the amorphous HfO₂ from interface 2, amorphous HfO₂ over amorphous SiO₂", "stack": "amorphous HfO₂ on amorphous SiO₂", "series": ["the reactions of one O vacancy (at O216, a vacancy of O) in a stack of amorphous HfO₂ on amorphous SiO₂, by the reagent"], "model": "The clean cell has 225 atoms and is 11.0 × 11.0 Å in the plane. It repeats 12 Å of amorphous HfO₂ and 12 Å of amorphous SiO₂, with no vacuum. The periodic stack has 12 Å of amorphous HfO₂ and 12 Å of amorphous SiO₂, with two abrupt interfaces and no hydrogen. Both glasses were melted and quenched together, with walls to keep their cations from mixing, on the learned potential NEP89, and then annealed on the learned potential PET-MAD, while a restraint kept the layers from polarising along the normal. This one was chosen from 12 that r²SCAN relaxed, by their energies, gaps, built-in fields and odd coordinations. r²SCAN aged it by keeping whichever of 441 local disturbances lowered it, and relaxed its atoms and its period at a fixed area. It is one model of many possible local structures.", "method": "Plane-wave PAW DFT in our DFT code, with waves that fade out about a cutoff of 510 eV and end at 561, the one k-point (¼, ¼, ¼) and 0.01 eV of Gaussian smearing. A model of springs sketched routes for this step, with its possible partners and the sides from which they meet. A learned potential followed those, and proposed 4 routes. The meta-GGA r²SCAN took a single point at each one's top, and relaxed the ends of the lowest 3, with all atoms free in a fixed lattice. It ran a climbing-image nudged elastic band of five inner images on 1 of them. The screened hybrid HSE06 then relaxed that route's ends and band again. The values in the double range-separated hybrid HISS are single points on HSE06's structures. A charge's periodic images are removed by this study's own solution of Komsa and Pasquarello's model for layered dielectrics. A band edge is the bulk's in the same functional, lined up by the potential in its layer. Every functional's start, top and end were solved with a search for lower electronic states. This is one step at one site of one model, and another mechanism can be lower. The energies have no vibrations, tunnelling or temperature.", "known_errors": "Against 10 measured activation energies of H₂'s reaction with dangling bonds and of the H's loss, with zero-point terms, HSE06 was 0.35 eV off on average (16% of their size). That missed our marks, but beat predicting no change between like cases. The others' mean misses were: HISS 0.36 eV (17%), r²SCAN 0.39 eV (18%). At the Si and Ge of a channel, its barriers counted from H₂ in the gas were on average 0.33 eV too low (21%), and its energies to free an H atom 0.48 eV too high (18%). Some of the measured barriers count from H₂ dissolved in the oxide, which could move that first error by 0.1 eV (6%) either way. Those are all in Si, SiGe, SiC or SiO₂, and no other material's, passivant's or step's energy was checked. In 162 cases drawn at random, a wider search from another seed found a top over 0.1 eV lower in r²SCAN for 11, by up to 1.05 eV (65% of its barrier). In 124 cases, VASP's r²SCAN barrier on the same structures differed by 0.01 eV on average (0.9%).", "notes": ["In HSE06 and r²SCAN an atom over 5 Å away moves by over 0.4 Å between the ends, so the energies may include a change in the stack itself.", "In r²SCAN the program warned that an end may lie above its minimum, which would make the barrier from it too low.", "In r²SCAN another route's start, with the reactants placed otherwise, lies 0.13 eV under this one's, so the barrier from there is that much higher.", "In r²SCAN another route's end, with the products placed otherwise, lies 0.16 eV under this one's, so the barrier from there is that much higher."], "conventions": "The reaction energy is the end's less the start's. Each is this route's own local minimum, with the reactants or the products side by side, and their lowest form can lie well under it. Atoms keep their numbers in the clean stack, but for added ones and the site's own H, which follow those, and z runs across the layers. Each near atom is given in one periodic image, so a bond may cross the cell's edge. An IAO charge is an atom's charge in our DFT code's intrinsic atomic orbitals. This thin cell's gap is wider than the bulk's, so it can hold a carrier on atoms that it would leave in a thick layer.", "bonds_in_HSE06": {"broken": ["Hf13–O70", "O92–H227", "Si150–H226"], "formed": ["Hf27–O70", "O87–Si150", "H226–H227"]}, "barrier_eV": {"HSE06": 1.39, "HISS": 1.48}, "reaction_energy_eV": {"HSE06": 0.3, "HISS": 0.27}, "agreement_of_the_functionals": {"spread_of_the_barrier": "0.27 eV, or 19% of HSE06's barrier", "all_give_the_reaction_energy_one_sign": true}, "paths": {"HSE06": {"distance_along_it_angstrom": [0.0, 0.76, 1.51, 2.51, 3.6, 4.51, 5.29], "uncorrected_energy_eV": [0.0, 0.12, 1.32, 0.26, 0.28, 0.24], "lengths_angstrom": {"Hf13–O70": [2.23, 2.19, 2.22, 2.26, 2.28, 2.52, 3.09], "Hf27–O70": [3.1, 3.13, 3.11, 3.1, 3.13, 2.75, 2.25], "Hf28–H226": [2.28, 2.47, 2.55, 2.47, 2.39, 2.37, 2.35], "O87–Si150": [3.76, 3.67, 3.45, 2.61, 1.8, 1.79, 1.79], "O92–H227": [0.97, 0.98, 1.63, 2.31, 2.31, 2.27, 2.28], "Si150–H226": [1.48, 1.48, 1.76, 2.46, 2.84, 2.81, 2.84], "H226–H227": [1.68, 1.43, 0.83, 0.76, 0.75, 0.75, 0.75]}}, "r²SCAN": {"distance_along_it_angstrom": [0.0, 0.78, 1.43, 2.48, 3.5, 4.27, 5.32], "uncorrected_energy_eV": [0.0, 0.18, 1.16, 0.81, 0.14, 0.13, 0.12], "lengths_angstrom": {"Hf13–O70": [2.25, 2.23, 2.28, 2.29, 2.36, 3.1], "Hf27–O70": [3.09, 3.12, 3.1, 3.09, 3.13, 2.97, 2.27], "Hf28–H226": [2.32, 2.55, 2.57, 2.47, 2.42, 2.39, 2.39], "O87–Si150": [3.77, 3.64, 3.41, 2.44, 1.8, 1.79, 1.79], "O92–H227": [0.98, 1.0, 1.67, 2.3, 2.32, 2.28, 2.31], "Si150–H226": [1.48, 1.49, 1.78, 2.58, 2.84, 2.77, 2.85], "H226–H227": [1.67, 1.33, 0.82, 0.75, 0.75, 0.75, 0.75]}}}, "hydrogen's_vibrations_in_r²SCAN": {"moving_atoms_with_all_others_held": ["H226", "H227"], "harmonic_modes_per_cm": {"start": [664, 813, 968, 1006, 2234, 3459], "top": ["359i", 562, 656, 1038, 1272, 3181], "end": [315, 342, 432, 721, 887, 4272]}, "zero_point_energy_to_add_eV": {"barrier": {"H": -0.151, "D": -0.107}, "reverse_barrier": {"H": -0.016, "D": -0.011}, "reaction_energy": {"H": -0.135, "D": -0.095}}}, "rates": {"about": "Estimates as (kT/h) exp(−barrier/kT), with any zero-point term above, and with no entropy or tunnelling. They are for atoms that already lie as at that end, so the supply of a reactant isn't in them. A barrier under 0.15 eV has none, nor has a path with no top between its ends, or an end that is held or that lies over a dip. The isotope ratio is from the harmonic partition functions of the modes above. An error of 0.1 eV is a factor of 18 at 125 °C, and of 6 at 400 °C.", "forward at 125 °C": {"log10_per_second": {"HSE06": -2.8, "HISS": -3.9, "r²SCAN": -0.5}, "spread_in_decades": 3.4, "rate_over_that_with_D_for_every_moving_H": 3.6}, "forward at 400 °C": {"log10_per_second": {"HSE06": 3.9, "HISS": 3.2, "r²SCAN": 5.2}, "spread_in_decades": 2.0}, "reverse at 125 °C": {"log10_per_second": {"r²SCAN": 0.0}, "rate_over_that_with_D_for_every_moving_H": 1.7}, "reverse at 400 °C": {"spread_in_decades": 1.3, "rate_over_that_with_D_for_every_moving_H": 1.7}}, "electrons_in_HSE06": {"gap of amorphous HfO₂, eV": 5.55, "start": {"iao_charges": {"H226": -0.26, "H227": 0.38, "Si150": 1.61, "Hf28": 1.57, "O92": -0.77}}, "top": {"iao_charges": {"H226": -0.07, "H227": 0.18, "Si150": 1.75, "Hf28": 1.56, "O92": -0.82}, "localised orbitals over the valence edge of amorphous HfO₂": [{"eV": 5.16, "spin": "both", "filling": 0.0, "largest_shares": {"Hf22": 0.24, "H227": 0.09, "Hf13": 0.06, "O92": 0.05}}]}, "end": {"iao_charges": {"H226": 0.06, "H227": 0.0, "Si150": 1.78, "Hf28": 1.56, "O92": -0.81}}}, "ends_in_HSE06": {"start": [{"atom": "H226", "bonds_angstrom": {"Si150": 1.482, "Hf28": 2.284}, "bond_angles_degrees": [137.8]}, {"atom": "H227", "bonds_angstrom": {"O92": 0.971}}, {"atom": "Si150", "bonds_angstrom": {"H226": 1.482, "O96": 1.586, "O208": 1.608, "O62": 1.656}, "bond_angles_degrees": [95.5, 101.7, 102.7, 111.9, 112.4, 132.2]}, {"atom": "Hf28", "bonds_angstrom": {"O75": 1.947, "O183": 2.002, "O115": 2.081, "O89": 2.137, "O212": 2.203, "H226": 2.284, "O92": 2.313}}, {"atom": "O92", "bonds_angstrom": {"H227": 0.971, "Hf22": 2.197, "Hf28": 2.313, "Hf13": 2.386}, "bond_angles_degrees": [88.7, 92.7, 96.5, 98.8, 106.7, 155.2]}], "end": [{"atom": "H226", "bonds_angstrom": {"H227": 0.75}}, {"atom": "H227", "bonds_angstrom": {"H226": 0.75, "Hf28": 2.324}, "bond_angles_degrees": [83.0]}, {"atom": "Si150", "bonds_angstrom": {"O96": 1.581, "O208": 1.61, "O62": 1.643, "O87": 1.786}, "bond_angles_degrees": [95.9, 107.8, 109.3, 109.6, 111.7, 121.8]}, {"atom": "Hf28", "bonds_angstrom": {"O183": 2.008, "O75": 2.01, "O115": 2.044, "O92": 2.105, "O89": 2.177, "O212": 2.317, "H227": 2.324}}, {"atom": "O92", "bonds_angstrom": {"Hf22": 2.097, "Hf28": 2.105, "Hf13": 2.165}, "bond_angles_degrees": [100.2, 106.6, 149.4]}]}, "near_atoms_in_HSE06_angstrom": {"start": {"H227": [-0.43, -0.37, 0.74], "H226": [-0.14, 0.3, -0.78], "O92": [-0.31, 0.15, 1.55], "Si150": [0.9, 0.14, -1.82], "Hf28": [-1.1, 2.01, 0.41], "O212": [-2.55, 0.36, 0.49], "O208": [2.37, 0.1, -1.19], "O115": [0.92, 2.49, 0.27], "O96": [0.48, -1.25, -2.47], "Hf22": [2.52], "O169": [-2.05, -1.2, -1.82], "O75": [-1.22, 2.54, -1.46], "O62": [1.67, -2.44], "O102": [2.81, 0.63, 1.17], "O81": [0.15, -2.86, 1.43], "Hf13": [-2.42, -0.53, 2.43], "Si127": [-0.93, -2.13, -2.45], "Hf21": [2.7, 2.19, -0.62], "Si132": [-0.22, 2.78, -2.7], "O113": [-0.67, -1.5, 3.48], "O70": [-3.03, -2.22, 1.1], "O183": [-2.85, 2.72, 1.05], "O89": [-0.64, 3.58, 1.78], "O55": [2.09, 0.18, 3.73], "Hf27": [-0.79, -4.22, 0.34], "Hf31": [1.34, 4.24, 1.33], "O184": [-2.3, 0.47, 4.32], "O42": [3.27, -2.34, -3.51], "O158": [0.57, -1.03, -5.36], "Hf26": [-2.49, 4.34, 2.32], "O87": [2.95, -0.21, -4.95], "Si130": [4.04, -1.03, -4.09]}, "top, those over 0.1 Å from the start": {"H227": [0.0, 0.0, 0.0], "H226": [-0.22, 0.05, -0.8], "O92": [-0.27, 0.27, 1.59], "Si150": [1.08, 0.03, -1.98], "Hf28": [-0.99, 2.03, 0.61], "O115": [0.99, 2.58, 0.31], "Hf22": [1.12, 2.46], "O75": [-1.17, 2.41, -1.33], "O62": [0.98, 1.57, -2.43], "Si132": [-0.27, 2.72, -2.61], "O183": [-2.78, 2.72, 1.15], "O89": [-0.56, 3.66, 1.91], "Hf31": [1.52, 4.36, 1.36]}, "end, those over 0.1 Å from the start": {"H227": [0.12, -0.03, -0.33], "H226": [-0.46, -0.04, -0.8], "O92": [-0.33, 0.35, 1.87], "Si150": [1.59, 0.07, -2.77], "Hf28": [-0.96, 1.84, 0.53], "O212": [-2.56, 0.16, 0.58], "O208": [2.56, 0.06, -1.49], "O96": [0.48, -1.05, -2.66], "Hf22": [1.1, 2.44], "O169": [-2.06, -1.11, -1.92], "O75": [-1.06, 2.23, -1.44], "O62": [1.22, 1.67, -2.68], "O102": [2.8, 0.61, 0.99], "Hf13": [-2.24, -0.36, 2.59], "Si127": [-0.88, -2.01, -2.5], "Si132": [-0.18, 2.66, -2.7], "O70": [-2.83, -2.75, 0.72], "O183": [-2.74, 2.59], "O55": [2.16, 0.1, 3.63], "Hf27": [-1.02, -4.02, 0.32], "O184": [0.47, 4.45], "O42": [3.41, -2.49, -3.53], "O158": [0.45, -1.0, -5.49], "O87": [2.54, -0.24, -4.24], "Si130": [4.05, -1.07, -3.88]}}, "run_times": ["r²SCAN relaxation in our DFT code (225 atoms): 109 s on 16 vCPUs (AMD EPYC).", "r²SCAN single point with a search for lower states in our DFT code, 4 runs (225 to 226 atoms): 203 to 314 s each on 16 vCPUs (AMD EPYC).", "sketches of the reaction's routes from a model of springs: 3 s on 2 vCPUs (Intel Xeon).", "searches for saddles and their ends with a learned potential, and not DFT (226 atoms): 41 s on one shared H100.", "r²SCAN single point in our DFT code, 4 runs (226 atoms): 50 to 101 s each on 16 vCPUs (AMD EPYC, Intel Xeon).", "r²SCAN relaxation of a reaction's end in our DFT code, 6 runs (226 atoms): 121 to 302 s each on 16 vCPUs (AMD EPYC, Intel Xeon).", "r²SCAN elastic band in our DFT code (226 atoms): 1,576 s on 16 vCPUs (Intel Xeon 6975P-C).", "HSE06 relaxation in our DFT code (225 atoms): 633 s on 16 vCPUs (AMD EPYC).", "HSE06 single point with a search for lower states in our DFT code (225 atoms): 48 s on one H200.", "HSE06 relaxation of a reaction's end in our DFT code, 2 runs (226 atoms): 855 to 2,466 s each on 16 vCPUs (AMD EPYC, Intel Xeon).", "HSE06 elastic band in our DFT code (226 atoms): 4,987 s on 32 vCPUs (AMD EPYC).", "HSE06 single point with a search for lower states in our DFT code, 3 runs (226 atoms): 1,051 to 1,861 s each on 32 vCPUs (AMD EPYC, Intel Xeon).", "HISS single point with a search for lower states in our DFT code, 3 runs (226 atoms): 993 to 1,205 s each on 32 vCPUs (AMD EPYC).", "HISS single point with a search for lower states in our DFT code (225 atoms): 75 s on one H200.", "r²SCAN displacements of hydrogen in our DFT code, 3 runs (226 atoms): 323 to 418 s each on 16 vCPUs (AMD EPYC)."]}